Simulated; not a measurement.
{"formula": "Tl4VCl6", "space_group": "P4/mnc", "property": "orbital make-up of the electronic states", "method": {"name": "r²SCAN+U+rVV10 (U = 1 eV on V), with Löwdin's projections of the states", "program": "our DFT code", "known_error": "In our tests on eleven compounds of Cr to Ni, VASP's U, which acts on other orbitals than our DFT code's, gave the d states 1 to 9 points more of the valence edge, in one made the lowest empty state another band's, and moved the d states' centre up by up to 0.4 eV and the anion's p down by up to 0.6 in the five where those were compared, while another choice of orbitals often changes a share by 10 to 60% of itself."}, "notes": ["Our DFT code projects the states on free atoms' orbitals, made orthogonal by Löwdin's method, and our own script averages over energy, so counts and shares are approximate.", "A shell's centre is the mean energy of the middle 80% of its filled states, over all its element's atoms, and its marks are the means around their 10% and 90% points. Its count includes its share of the bonds, so a formally empty shell has one too.", "Energies are from the valence-band top, and states are counted down to −17 eV. A shell may have gaps between its marks, so its centre is a mean and needn't be a level. Weight in a distant band can pull a mark far out, and the centre too.", "The U lowers the filled states of the shell that it acts on and raises the empty ones, so these figures depend on its size.", "The shares of the highest filled and the lowest empty state are means over any states that are degenerate with them. Those within 0.3 eV can differ, since a flatter band nearby can outweigh that state.", "The rest of the states lies in shells that aren't named, such as most elements' outer s, or in no orbital, as between the atoms. Most metals' empty p shells aren't projected on, so their neighbours' counts and shares take in part of that weight.", "These states are calculated without spin–orbit coupling, which would split Tl 6p.", "The remaining notes are on the crystal's structure and ground state.", "In our tests on five chlorides and bromides, the gap in r²SCAN with a U was up to 1.5 eV too narrow.", "With spin–orbit coupling a gap in r²SCAN+U+rVV10 is usually too narrow, so it needn't be nearer the real one than the gap without.", "r²SCAN+U+rVV10 can choose the wrong magnetic order, or give one to a crystal that really has none."], "structure": {"cell": {"a": 8.217, "c": 8.977}, "sites": [["Tl", "8g", 0.1487, 0.6487, 0.25], ["V", "2a", 0, 0, 0], ["Cl", "4e", 0, 0, 0.2779], ["Cl", "8h", 0.1304, 0.2806, 0]], "relaxed_in": "r²SCAN+U+rVV10 (U = 1 eV on V)", "starting_structure": "a calculated one from the Alexandria database"}, "values": {"filled_shells": {"Tl 6s": {"electrons_per_atom": 1.9, "centre_eV": -4.34, "lower_mark_eV": -6.2, "upper_mark_eV": -1.5}, "Tl 6p": {"electrons_per_atom": 0.8, "centre_eV": null, "lower_mark_eV": null, "upper_mark_eV": -2.4}, "V 3d": {"electrons_per_atom": 3.6, "centre_eV": -0.79, "lower_mark_eV": -4.0, "upper_mark_eV": 0.0}, "Cl 3p": {"electrons_per_atom": 5.5, "centre_eV": -3.26, "lower_mark_eV": -5.0, "upper_mark_eV": -2.1}}, "shares_within_0.3_eV_of_the_valence_band_top_percent": {"V 3d": 84, "Cl 3p": 12, "Tl 6p": 2, "Tl 6s": 1, "the rest": 1}, "shares_within_0.3_eV_of_the_conduction_band_bottom_percent": {"Tl 6p": 74, "Tl 6s": 9, "Cl 3p": 5, "V 3d": 1, "the rest": 11}, "shares_of_the_highest_filled_state_percent": {"V 3d": 82, "Cl 3p": 14, "Tl 6s": 2, "Tl 6p": 1, "the rest": 1}, "shares_of_the_lowest_empty_state_percent": {"Tl 6p": 75, "Tl 6s": 9, "Cl 3p": 3, "V 3d": 1, "the rest": 12}}, "ground_state": {"method": "r²SCAN+U+rVV10", "program": "our DFT code", "energy_above_hull_meV_per_atom": 6, "magnetic_order": "antiferromagnetic"}, "notes_on_the_results": {"notes": ["Part of Tl 6p lies far down, among the s bands, which pull its lower mark down to −15.6 eV, and can pull its centre too, which comes out at −5.91 eV, so neither is given as a value.", "The remaining notes are on the crystal's structure and ground state.", "The spins lie 7.3 Å or more apart and hardly couple, so they would be paramagnetic at all but the lowest temperatures."]}, "run_times": {"this_property": ["Our DFT code, r²SCAN+U+rVV10 single point with density of states (22 atoms, 3×3×3 k-mesh, 7×7×7 k-mesh for the density of states, spin-polarised): 78 s on 16 vCPUs (Intel Xeon)."]}}